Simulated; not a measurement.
{"title": "PH₃(g) + CH₃* → PH₂* + CH₄(g), at a surface Ga atom on GaAs(001)-c(4×4)α", "sort": "exchange with a surface group", "process": "epitaxy on GaAs from the vapour, or its doping, pretreatment or contamination", "equation": "PH₃(g) + CH₃* → PH₂* + CH₄(g)", "surface": "GaAs(001)-c(4×4)α: blocks of three Ga–As dimers on a whole layer of As. It is clean but for the reacting site. The site is the two atoms of one dimer (Ga and As), of which the first bears CH₃ and the second H. The step takes place at the first of those two atoms. That dimer is the middle one of its block. In the equation, * marks a group on the surface.", "molecules": ["phosphine"], "series": [{"series": "exchange with a surface group, as the reaction changes (crystal: GaAs; face: (001)-c(4×4)α; cover of the other sites: none; other atom's group: H; at a surface Ga atom)", "what_changes": "the reaction", "here": "PH₃(g) + CH₃* → PH₂* + CH₄(g)"}, {"series": "exchange with a surface group, as the face changes (reaction: PH₃(g) + CH₃* → PH₂* + CH₄(g); crystal: GaAs; cover of the other sites: none; other atom's group: H; at a surface Ga atom)", "what_changes": "the face", "here": "(001)-c(4×4)α"}], "method": {"slab": "The slab has 8 atomic layers, and was built at the bulk's r²SCAN+rVV10 lattice constants. Its lowest two layers are held, as is the underside's ending of H on three dangling bonds in four. The top's reconstruction and cover were chosen, and weren't tested against others. For this record DFT relaxed all but the 28 held atoms of the slab's 79 (Ga₂₇As₃₅CH₁₆), in a periodic cell of 11.30 by 11.30 Å at 90° (1.28 nm²) that is 27.5 Å high.", "dft": "Plane-wave PAW DFT in our DFT code, with a cutoff of 510 eV (around which the plane waves fade out), a 2×2 mesh of k-points shifted from Γ by 0.5 and 0.5 of a step, Gaussian smearing of 0.02 eV and a dipole correction. Each gas is one molecule in a box, at the same cutoff. Structures were converged on r²SCAN+rVV10's own forces, to 0.03 eV/Å unless a doubt says otherwise, by our optimiser, in which a learned potential only chooses the next point. Each energy is then a single point with a search for lower electronic states, magnetic ones included. The values in HSE06-D3(BJ), rev-vdW-DF2 and RPBE are such single points on r²SCAN+rVV10's structures, and not those methods' own minima or saddles. RPBE has no dispersion term, so can put a state that dispersion binds, as it does a large adsorbed molecule, far too high.", "search": "Paths were searched with the potential PET-MAD (PET-MAD-S 1.6, learned from r²SCAN without spin), with D3(BJ) added. From 1 choice of reacting atoms it relaxed 112 poses with the bonds half made, tried to climb from 16 of them to saddles, and drove the bonds from 10 other starts, and found 10 paths, repeats included. One of the lowest paths was then tried in DFT. Each saddle has a negative curvature in DFT, and was followed down on both sides. A lower path, or another reaction altogether, may exist. Any barrier between the gas and the path's start wasn't searched for in DFT.", "zero_point_terms": "They are harmonic, from the vibrations of 13 atoms at and around the reacting bonds, with all the others held. Each is for r²SCAN+rVV10's own states, and needn't suit a method whose value is between others.", "warnings": "The optimiser's points go through the program's interface for dynamics, which can warn of a trajectory's energy whenever the search jumps to an unrelated structure. A real change of electronic state at a given structure shows against its single point, and is then listed as a doubt."}, "known_errors": ["This sort of step hasn't been checked against measurements. Where 17 of our saddles' energies from the gas were set against experiments, mostly for small molecules on silicon and metals, r²SCAN+rVV10 was off by 0.38 eV on average (70% of their mean size), and too low in 16. On the same structures the error was 0.30 eV (55%) in rev-vdW-DF2, 0.28 eV (51%) in RPBE.", "In 94 random steps of this kind, a second search with two to four times the tries found a path more than 0.1 eV lower, or one with no barrier, in 6, where barriers averaged 1.0 eV. Six slower ones hadn't ended, and neither search can find a mechanism that wasn't among its routes.", "On our structures, mostly of non-metals, VASP's single points repeated 133 of r²SCAN+rVV10's barriers to 0.008 eV on average (1% of their mean size), and 159 reaction energies to 0.012 eV (1%). A finer k-mesh moved such values by under 0.01 eV on average (under 1%), and by 0.17 eV at most.", "Energies are electronic ones, extrapolated to no smearing, with no zero-point, thermal or entropy terms and no spin–orbit coupling. They hold for this slab and coverage, and the slab's size wasn't varied for this case."], "reacting_bonds": {"site_and_mechanism": "the molecule's H atom bonds to the surface group's C atom, and the rest of the molecule stays on the surface", "bonds_to_form": ["H81–C76"], "bonds_to_break": ["P80–H81", "Ga4–C76"], "pairs_that_the_search_drew_together": ["P80–Ga4"]}, "outcome": "One saddle was found on the path.", "values": [{"quantity": "barrier", "definition": "The energy of the saddle less that of the path's start.", "eV": {"r²SCAN+rVV10": 1.51, "HSE06-D3(BJ)": 1.55, "rev-vdW-DF2": 1.45, "RPBE": 1.52}, "agreement": "The slab's 3 methods with dispersion span 0.10 eV, or 7% of r²SCAN+rVV10's value.", "zero_point_term_to_add_eV": {"r²SCAN+rVV10": -0.09}}, {"quantity": "saddle's energy from the gas", "definition": "The energy of the saddle less that of the reactants apart. It's negative where the saddle lies below the gas's level.", "eV": {"r²SCAN+rVV10": 0.83, "HSE06-D3(BJ)": 0.76, "rev-vdW-DF2": 0.89, "RPBE": 1.37}, "agreement": "The slab's 3 methods with dispersion agree on the sign, and span 0.13 eV, or 16% of r²SCAN+rVV10's value. RPBE, without dispersion, has the same sign as r²SCAN+rVV10.", "zero_point_term_to_add_eV": {"r²SCAN+rVV10": -0.02}}, {"quantity": "reverse barrier", "definition": "The energy of the saddle less that of the path's end.", "eV": {"r²SCAN+rVV10": 0.87, "HSE06-D3(BJ)": 0.86, "rev-vdW-DF2": 0.97, "RPBE": 1.16}, "agreement": "The slab's 3 methods with dispersion span 0.11 eV, or 13% of r²SCAN+rVV10's value.", "zero_point_term_to_add_eV": {"r²SCAN+rVV10": -0.11}}, {"quantity": "adsorption energy", "definition": "The energy of the path's start less that of the reactants apart. It's negative where the gas binds, before it reacts. Only places near the reacting sites were searched.", "eV": {"r²SCAN+rVV10": -0.68, "HSE06-D3(BJ)": -0.8, "rev-vdW-DF2": -0.56, "RPBE": -0.15}, "agreement": "The slab's 3 methods with dispersion agree on the sign, and span 0.24 eV, or 35% of r²SCAN+rVV10's value. RPBE, without dispersion, has the same sign as r²SCAN+rVV10.", "zero_point_term_to_add_eV": {"r²SCAN+rVV10": 0.07}}, {"quantity": "reaction energy", "definition": "The energy of the products apart less that of the reactants apart. It's negative where the step releases energy. The surface after was relaxed from this path's end, and may not be in its lowest form.", "eV": {"r²SCAN+rVV10": 0.15, "HSE06-D3(BJ)": 0.13, "rev-vdW-DF2": 0.06, "RPBE": 0.11}, "agreement": "The slab's 3 methods with dispersion agree on the sign, and span 0.09 eV, or 60% of r²SCAN+rVV10's value. RPBE, without dispersion, has the same sign as r²SCAN+rVV10.", "zero_point_term_to_add_eV": {"r²SCAN+rVV10": 0.05}}, {"quantity": "reaction energy to the lowest product found", "definition": "The same equation's energy, to the lowest product of a separate search over sites and conformers, which a learned potential proposed and DFT relaxed. No path to that product was calculated. This case's series take this value. In it Ga2 is bonded to As8, As10 and As3; Ga4 is bonded to P80, As10, As11 and As6; P80 is bonded to H83, H82 and Ga4.", "eV": {"r²SCAN+rVV10": -0.7, "HSE06-D3(BJ)": -0.77, "rev-vdW-DF2": -0.69, "RPBE": -0.67}, "agreement": "The slab's 3 methods with dispersion agree on the sign, and span 0.08 eV, or 11% of r²SCAN+rVV10's value. RPBE, without dispersion, has the same sign as r²SCAN+rVV10."}, {"quantity": "reaction energy before anything leaves", "definition": "The energy of the path's end less that of the reactants apart.", "eV": {"r²SCAN+rVV10": -0.04, "HSE06-D3(BJ)": -0.1, "rev-vdW-DF2": -0.08, "RPBE": 0.21}, "agreement": "The slab's 3 methods with dispersion agree on the sign, and span 0.06 eV. RPBE, without dispersion, has the opposite sign to r²SCAN+rVV10.", "zero_point_term_to_add_eV": {"r²SCAN+rVV10": 0.08}}, {"quantity": "desorption energy of what leaves", "definition": "The energy of the products apart less that of the path's end. It includes the surface's relaxation afterwards, and no barrier to it was searched for.", "eV": {"r²SCAN+rVV10": 0.2, "HSE06-D3(BJ)": 0.23, "rev-vdW-DF2": 0.14, "RPBE": -0.11}, "agreement": "The slab's 3 methods with dispersion agree on the sign, and span 0.09 eV, or 45% of r²SCAN+rVV10's value. RPBE, without dispersion, has the opposite sign to r²SCAN+rVV10.", "zero_point_term_to_add_eV": {"r²SCAN+rVV10": -0.03}}], "rate_constants": {"about": "log₁₀ of rates in s⁻¹ over one saddle at one site, by harmonic transition-state theory. Each takes its method's energies, and r²SCAN+rVV10's quantum vibrations of the atoms that the zero-point terms cover, with those under 50 cm⁻¹ raised to that. The spread is that of the methods with dispersion. It isn't the whole error, since tunnelling, other paths, anharmonic motion and the other atoms' entropy are left out. None is given where a barrier is too low for the theory, or from a molecule that the method binds by under 3kT. They haven't been checked against measurements, and aren't rates of growth or etching.", "tables": [{"of": "From the gas over the saddle. It's for a free site and an ideal gas at 1 Torr, and holds while adsorbed molecules mostly desorb again. None is given where they would mostly fill the site.", "rates": [{"celsius": 400, "log10_per_second": {"r²SCAN+rVV10": -4.1, "HSE06-D3(BJ)": -3.6, "rev-vdW-DF2": -4.6, "RPBE": -8.2}, "spread_in_decades": 1.0}, {"celsius": 550, "log10_per_second": {"r²SCAN+rVV10": -2.9, "HSE06-D3(BJ)": -2.5, "rev-vdW-DF2": -3.3, "RPBE": -6.2}, "spread_in_decades": 0.8}, {"celsius": 700, "log10_per_second": {"r²SCAN+rVV10": -2.0, "HSE06-D3(BJ)": -1.7, "rev-vdW-DF2": -2.4, "RPBE": -4.9}, "spread_in_decades": 0.7}]}, {"of": "From the path's start over the saddle. The molecule can desorb instead, so this doesn't rank gases by how readily they react.", "rates": [{"celsius": 400, "log10_per_second": {"r²SCAN+rVV10": 1.4, "HSE06-D3(BJ)": 1.1, "rev-vdW-DF2": 1.9, "RPBE": null}, "spread_in_decades": 0.8}, {"celsius": 550, "log10_per_second": {"r²SCAN+rVV10": 3.4, "HSE06-D3(BJ)": 3.1, "rev-vdW-DF2": 3.8, "RPBE": null}, "spread_in_decades": 0.7}, {"celsius": 700, "log10_per_second": {"r²SCAN+rVV10": 4.8, "HSE06-D3(BJ)": 4.5, "rev-vdW-DF2": 5.1, "RPBE": null}, "spread_in_decades": 0.6}]}, {"of": "Backwards from the path's end over the saddle. The molecule can desorb instead, so this doesn't rank gases by how readily they react.", "rates": [{"celsius": 400, "log10_per_second": {"r²SCAN+rVV10": null, "HSE06-D3(BJ)": 4.8, "rev-vdW-DF2": null, "RPBE": null}}]}]}, "states": {"about": "All of these are r²SCAN+rVV10's, unless a key names another method. An atom's number is its place in the cell, and a bonded neighbour is any atom within about 1.3 times the sum of the covalent radii, which at a saddle can be a mere contact. Energies count from the surface before the step, with any arriving gas far away. An imaginary wavenumber is from DFT's curvature along a direction that the optimiser's model gave, so its size is a lower limit. Stiff vibrations are the harmonic ones above 1300 cm⁻¹, of the atoms around the reacting bonds alone. Bader's charges are left out where their basins were doubtful, and on a slab with covalent bonds between like atoms, where their signs can mislead. Löwdin's are on another scale, and are too positive by the electrons that their orbitals miss, as their mean shows. A slab's gap and edges are those of the whole thin slab at its k-points, surface states and underside included, so they aren't the material's own. Those points omit Γ, so they can overstate even the slab's gap, and serve only to compare states. Where a molecule has no bound empty level, its LUMO is a state of its box. The dipole is the whole cell's, and is positive where its positive end is on top.", "in_order": [{"state": "the surface before the step", "is": "a minimum", "lengths_Å": {"Ga4–C76": 1.96}, "stiff_vibrations_per_cm": [1447, 1450, 2166, 3034, 3120, 3126], "bonded_neighbours_Å": {"Ga4": "C76 1.96, As11 2.45, As10 2.45, As6 2.64", "C76": "H78 1.09, H79 1.09, H77 1.09, Ga4 1.96"}, "loewdin_charges_e": {"Ga4": 0.35, "C76": -0.74, "mean of all atoms": 0.03}, "gap_eV": {"r²SCAN+rVV10": 1.05, "HSE06-D3(BJ)": 1.5}, "band_edges_from_the_vacuum_eV": {"r²SCAN+rVV10": {"highest_filled": -4.74, "lowest_empty": -3.69}, "HSE06-D3(BJ)": {"highest_filled": -4.96, "lowest_empty": -3.46}}, "dipole_e_Å": -0.02}, {"state": "the arriving gas", "is": "a molecule of PH₃", "lengths_Å": {"P80–H81": 1.42}, "stiff_vibrations_per_cm": [2395, 2403, 2405], "bonded_neighbours_Å": {"P80": "H81 1.42, H82 1.42, H83 1.42", "H81": "P80 1.42"}, "loewdin_charges_e": {"P80": 0.06, "H81": 0.04, "mean of all atoms": 0.05}, "homo_lumo_gap_eV": {"r²SCAN+rVV10": 6.77, "HSE06-D3(BJ)": 6.92}}, {"state": "the path's start", "is": "a minimum", "energy_eV": -0.68, "lengths_Å": {"H81–C76": 3.23, "P80–H81": 1.41, "Ga4–C76": 1.97, "P80–Ga4": 4.48}, "bonded_neighbours_Å": {"Ga4": "C76 1.97, As11 2.44, As10 2.44, As6 2.63", "C76": "H78 1.09, H79 1.09, H77 1.09, Ga4 1.97", "P80": "H83 1.41, H82 1.41, H81 1.41, Ga5 2.50", "H81": "P80 1.41"}, "loewdin_charges_e": {"Ga4": 0.33, "C76": -0.74, "P80": 0.35, "H81": 0.05, "mean of all atoms": 0.03}, "gap_eV": {"r²SCAN+rVV10": 1.05, "HSE06-D3(BJ)": 1.5}, "dipole_e_Å": 0.39, "other_bonds_since_the_reactants": "Ga5–P80 formed"}, {"state": "the saddle", "is": "a saddle", "energy_eV": 0.83, "lengths_Å": {"H81–C76": 1.35, "P80–H81": 1.86, "Ga4–C76": 2.21, "P80–Ga4": 3.61}, "angles_deg": {"P80–H81–C76": 161, "Ga4–C76–H81": 72}, "imaginary_wavenumber_per_cm": 1141, "bonded_neighbours_Å": {"Ga4": "C76 2.21, As11 2.40, As10 2.43, As6 2.58", "C76": "H77 1.09, H79 1.09, H78 1.10, H81 1.35, Ga4 2.21", "P80": "H82 1.41, H83 1.42, Ga5 2.37", "H81": "C76 1.35"}, "loewdin_charges_e": {"Ga4": 0.3, "C76": -0.72, "P80": 0.04, "H81": 0.19, "mean of all atoms": 0.03}, "gap_eV": {"r²SCAN+rVV10": 0.97, "HSE06-D3(BJ)": 1.42}, "dipole_e_Å": 0.26, "other_bonds_since_the_reactants": "Ga5–P80 formed"}, {"state": "the path's end", "is": "a minimum", "energy_eV": -0.04, "lengths_Å": {"H81–C76": 1.1, "P80–H81": 3.21, "Ga4–C76": 3.05, "P80–Ga4": 4.57}, "bonded_neighbours_Å": {"Ga4": "As11 2.36, As10 2.37, As6 2.54", "C76": "H77 1.09, H79 1.09, H78 1.09, H81 1.10", "P80": "H83 1.42, H82 1.42, Ga5 2.35", "H81": "C76 1.10"}, "loewdin_charges_e": {"Ga4": 0.26, "C76": -0.63, "P80": -0.1, "H81": 0.19, "mean of all atoms": 0.03}, "gap_eV": {"r²SCAN+rVV10": 0.84, "HSE06-D3(BJ)": 1.28}, "dipole_e_Å": -0.15, "other_bonds_since_the_reactants": "Ga5–P80 formed"}, {"state": "the surface after the step", "is": "a minimum", "lengths_Å": {"P80–Ga4": 4.39}, "stiff_vibrations_per_cm": [2169, 2367, 2379], "bonded_neighbours_Å": {"Ga4": "As11 2.35, As10 2.37, As6 2.55", "P80": "H83 1.42, H82 1.42, Ga5 2.34"}, "loewdin_charges_e": {"Ga4": 0.26, "P80": -0.09, "mean of all atoms": 0.03}, "gap_eV": {"r²SCAN+rVV10": 0.76, "HSE06-D3(BJ)": 1.2}, "band_edges_from_the_vacuum_eV": {"r²SCAN+rVV10": {"highest_filled": -5.06, "lowest_empty": -4.3}, "HSE06-D3(BJ)": {"highest_filled": -5.27, "lowest_empty": -4.07}}, "dipole_e_Å": -0.27, "other_bonds_since_the_reactants": "Ga5–P80 formed"}, {"state": "the leaving gas", "is": "a molecule of CH₄", "lengths_Å": {"H81–C76": 1.09}, "bonded_neighbours_Å": {"C76": "H78 1.09, H81 1.09, H79 1.09, H77 1.09", "H81": "C76 1.09"}, "loewdin_charges_e": {"C76": -0.65, "H81": 0.21, "mean of all atoms": 0.04}, "homo_lumo_gap_eV": {"r²SCAN+rVV10": 9.74, "HSE06-D3(BJ)": 10.18}}]}, "structures": {"about": "Positions in Å of the reacting groups and the atoms that hold them, with the vacuum along +z. The slab is periodic in its plane, so two bonded atoms may be printed a cell apart. The minima and saddles are r²SCAN+rVV10's.", "the path's start": "Ga4 6.16 6.18 16.75; Ga5 3.53 9.21 16.35; As6 8.02 8.02 16.45; As10 7.11 4.36 15.42; As11 4.37 7.14 15.41; C76 5.96 5.95 18.69; H77 5.10 5.30 18.89; H78 6.85 5.49 19.11; H79 5.80 6.91 19.18; P80 2.69 8.35 18.55; H81 3.39 7.69 19.59; H82 1.69 7.38 18.31; H83 1.94 9.25 19.33", "the saddle": "Ga4 6.15 6.26 16.53; Ga5 3.48 9.21 16.57; As6 8.01 8.05 16.42; As10 7.12 4.32 15.43; As11 4.29 7.21 15.35; C76 6.09 5.88 18.70; H77 5.40 5.12 19.07; H78 7.00 5.35 18.38; H79 6.43 6.52 19.52; P80 3.66 7.91 18.56; H81 5.14 6.80 18.41; H82 2.54 7.06 18.55; H83 3.44 8.57 19.79", "the path's end": "Ga4 6.21 6.28 16.16; Ga5 3.45 9.25 16.79; As6 8.02 8.05 16.38; As10 7.16 4.24 15.41; As11 4.20 7.28 15.44; C76 6.36 5.56 19.12; H77 5.95 4.60 18.82; H78 7.41 5.63 18.82; H79 6.29 5.68 20.20; P80 3.30 8.40 18.97; H81 5.77 6.37 18.68; H82 2.05 7.76 18.74; H83 2.70 9.57 19.51"}, "run_times": ["relaxations with the learned potential PET-MAD and D3(BJ) (79 atoms): 44 s on 8 vCPUs (AMD EPYC).", "search for the step's paths with the learned potential PET-MAD and D3(BJ), 2 runs (83 atoms): 793 to 1,118 s each on 16 vCPUs (AMD EPYC, Intel Xeon).", "r²SCAN+rVV10 relaxation in our DFT code, with the learned potential PET-MAD choosing the steps, 10 runs (78 to 83 atoms): 78 to 167 s each on 16 vCPUs (AMD EPYC, Intel Xeon).", "r²SCAN+rVV10 single point in our DFT code, with a search for lower electronic states, 13 runs (78 to 83 atoms): 139 to 657 s each on 16 vCPUs (AMD EPYC, Intel Xeon).", "r²SCAN+rVV10 relaxation of a molecule in our DFT code, with the learned potential PET-MAD choosing the steps, 3 runs (4 to 5 atoms): 12 to 24 s each on 8 vCPUs (AMD EPYC).", "r²SCAN+rVV10 single point of a molecule in our DFT code, with a search for lower electronic states, 2 runs (4 to 5 atoms): 16 to 24 s each on 8 vCPUs (AMD EPYC).", "r²SCAN+rVV10 search for saddles and their ends in our DFT code, with the learned potential PET-MAD choosing the steps (83 atoms): 667 s on 16 vCPUs (AMD EPYC).", "rev-vdW-DF2 single point of a molecule in our DFT code, with a search for lower electronic states, 2 runs (4 to 5 atoms): 9 to 17 s each on 8 vCPUs (AMD EPYC).", "RPBE single point of a molecule in our DFT code, with a search for lower electronic states, 2 runs (4 to 5 atoms): 6 to 11 s each on 8 vCPUs (AMD EPYC).", "HSE06-D3(BJ) single point of a molecule in our DFT code, with a search for lower electronic states, 2 runs (4 to 5 atoms): 10 to 20 s each on 8 vCPUs (AMD EPYC).", "rev-vdW-DF2 single point in our DFT code, with a search for lower electronic states, 2 runs (78 to 79 atoms): 220 to 254 s each on 16 vCPUs (Intel Xeon).", "RPBE single point in our DFT code, with a search for lower electronic states, 2 runs (78 to 79 atoms): 117 to 600 s each on 16 vCPUs (AMD EPYC, Intel Xeon).", "HSE06-D3(BJ) single point in our DFT code, with a search for lower electronic states, 2 runs (78 to 79 atoms): 25 to 29 s each on one H100.", "rev-vdW-DF2 single points on 4 structures in our DFT code, with a search for lower electronic states (83 atoms): 963 s on 16 vCPUs (AMD EPYC).", "RPBE single points on 4 structures in our DFT code, with a search for lower electronic states (83 atoms): 691 s on 16 vCPUs (AMD EPYC).", "HSE06-D3(BJ) single points on 4 structures in our DFT code, with a search for lower electronic states (83 atoms): 143 s on one H100.", "r²SCAN+rVV10 force constants by finite differences in our DFT code, 5 runs (78 to 83 atoms): 1,472 to 4,182 s each on 16 vCPUs (AMD EPYC, Intel Xeon).", "r²SCAN+rVV10 force constants by finite differences in our DFT code, 2 runs (4 to 5 atoms): 36 to 84 s each on 8 vCPUs (AMD EPYC).", "search for the lowest product with the learned potential PET-MAD and D3(BJ), 2 runs (83 atoms): 119 to 135 s each on 16 vCPUs (Intel Xeon)."]}